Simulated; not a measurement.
{"formula": "Fe6Ge2C", "space_group": "P4/mmm", "property": "optical response and colour of a metal", "method": {"name": "r²SCAN", "program": "dft", "known_error": "In our tests on 21 metals, its reflectance near 633 nm missed the measured one by 4 percentage points in the median, but by 19 to 28 in copper, TiN and AuAl₂, and in an earlier test by 38 in VN."}, "notes": ["The spectrum is that of independent particles, without local fields or spin–orbit coupling. The free electrons' damping isn't calculated, but taken as 0.1 eV. The transitions between bands are smeared by 0.1 eV, and their lifetimes, which would smooth peaks and dips, are left out.", "A reflectance is a flat surface's at normal incidence, and the colour is that of its mirror reflection in daylight. They and ε are means over polarisations. The film is free-standing and has that mean ε, and the sunlight is AM1.5G. The sphere is far smaller than the wavelength, and a value for a range is a mean over photon energy.", "These are the figures of the magnetic order that is given, and can change much with that order. The plasma energy and colour can be far off if the moments are false.", "The lowest plasmon is taken as the first energy at which ε₁ rises through zero with an ε₂ under 2, or under 5 if that zero is sharp. The strongest peak of energy loss can lie far higher. Over 8 eV ε₁ often grazes zero, so the plasmon can be many eV wide, and another zero could have counted. Its energy hasn't been tested against measurement.", "The remaining notes are on the crystal's structure and ground state.", "r²SCAN puts the magnetic metals Cr, Fe and Co too low in energy beside many of their compounds, so one that has been made can seem unstable, most of all where that element is among its competing phases.", "r²SCAN can give a metal moments that are too large, or that the real one lacks, and can choose the wrong order."], "caution": "The crystal's structure or ground state is in some doubt; see the notes after the results.", "values": {"unscreened_plasma_energy_of_free_electrons_eV": 2.85, "least_unscreened_plasma_energy_over_polarisations_eV": 2.03, "polarisation_of_plasmon_and_onset": "across c", "lowest_plasmon_eV": 18.2, "interband_onset_eV": null, "reflectance_percent": {"450 nm": 49, "550 nm": 49, "633 nm": 55, "650 nm": 56}, "permittivity_at_633_nm": {"ε1": -0.04, "ε2": 22}, "interband_ε2": {"0.5 eV": 42, "0.75 eV": 37, "1 eV": 33, "1.25 eV": 29, "1.5 eV": 30, "2 eV": 21, "3 eV": 15, "5 eV": 9.9}, "plasmonic_quality_−ε1/ε2_at_633_nm": 0.0, "colour_CIELAB": {"L*": 76, "a*": 2, "b*": 2, "C*": 3}, "sunlight_absorbed_by_an_opaque_piece_percent": 45, "daylight_through_a_10_nm_film_percent": 24, "width_of_hyperbolic_range_eV": 0.0, "absorption_of_a_small_sphere_in_water_um2_per_um3": {"400 to 700 nm": 13, "700 to 1350 nm": 4.3}, "mean_interband_ε2_from_800_to_2500_nm": 34}, "structure": {"cell": {"a": 3.856, "c": 7.067}, "sites": [["Fe", "2e", 0, 0.5, 0.5], ["Fe", "2f", 0, 0.5, 0], ["Fe", "2g", 0, 0, 0.275], ["Ge", "2h", 0.5, 0.5, 0.259], ["C", "1a", 0, 0, 0]], "relaxed_in": "r²SCAN", "starting_structure": "a calculated one from the Alexandria database"}, "ground_state": {"method": "r²SCAN", "program": "dft", "energy_above_hull_meV_per_atom": 155, "magnetic_order": "ferrimagnetic", "kind_of_order_is_decided_in_this_method": false}, "notes_on_the_results": {"notes": ["The free electrons' plasma energy is 2.85 eV (3.2 across c and 2.0 along c). The plasmon is given for light polarised across c, where the crystal conducts best. That polarisation's ε₁ first rises through zero at 0.59 eV, but with an ε₂ of 44 that is too damped to count as a plasmon. The lowest zero that is sharp, or has little loss, is the plasmon at 18.20 eV.", "For light polarised across c, the ε₂ of the transitions between bands is already over 1 at 0.3 eV, the lowest energy that is looked at, so no onset is given. A clear window, in which it stays under 1 just above the plasmon, is looked for only where the plasmon lies under 5 eV.", "At 633 nm, by axis, ε is 1.6 + 19i across c and −3.2 + 29i along c. Depending on the polarisation, it reflects 51% across c and 61% along c, a contrast of 10 points.", "The absorption of a small sphere of it in water has no strong, clear peak between 0.5 and 5 eV, but rises to 49 μm² per μm³ by 5 eV. The sphere's plasmon needs ε₁ near −3.5 and a small ε₂.", "From 1.88 eV to 2.54 eV, ε₁ is negative for one polarisation and positive for another, and that is the widest of several such stretches. But to count as hyperbolic it has to be larger in size than ε₂ in both, and no such range is 0.05 eV wide. Within that stretch it comes nearest at 2.04 eV, where ε is 2.7 + 17i across c and −3.5 + 25i along c.", "The remaining notes are on the crystal's structure and ground state.", "The magnetic order is undecided, since the lowest states are too close to rank with confidence."]}, "run_times": {"this_property": ["r²SCAN single point with independent-particle optics (9 atoms, 810 k-points, 405-point k-mesh for the optics, 133 bands, k·p interpolation between the k-points, spin-polarised): 4.0 min on 4 vCPUs (Intel Xeon)."]}}